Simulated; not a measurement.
{"formula": "Sr2PdPt3Bi4", "space_group": "P-4m2", "property": "Bader charges", "method": {"name": "r²SCAN+rVV10, with Bader's analysis of the density", "program": "our DFT code", "known_error": "In our tests on over 100 crystals, our DFT code's and VASP's mean charges of an element differed by 0.01 e in the median, and by about 0.3 e at most, in perchlorates, where our DFT code's match a calculation with all the electrons."}, "notes": ["Sites are numbered by element in the order of the structure's list, and are given only where an element's atoms differ by 0.05 e or more.", "A Bader charge is not an oxidation state: in a salt it's usually smaller, and in an alloy it also counts how the atoms share the space.", "Our own script averages the atoms' charges, and gives any maximum of the density on a bond between two like atoms of a non-metal or metalloid to those atoms.", "Electrons between the atoms, as in an electride, count as an atom's unless the density has a maximum there.", "The values leave out spin–orbit coupling."], "structure": {"cell": {"a": 4.843, "c": 10.767}, "sites": [["Sr", "2g", 0, 0.5, 0.2353], ["Pd", "1a", 0, 0, 0], ["Pt", "1b", 0.5, 0.5, 0], ["Pt", "2g", 0, 0.5, 0.6271], ["Bi", "1c", 0.5, 0.5, 0.5], ["Bi", "1d", 0, 0, 0.5], ["Bi", "2g", 0, 0.5, 0.8766]], "relaxed_in": "r²SCAN+rVV10", "starting_structure": "a calculated one from the Alexandria database"}, "values": {"mean_charges_e": {"Sr": 1.45, "Pd": -0.57, "Pt": -1.09, "Bi": 0.24}, "charges_of_unlike_sites_e": {"Pt1": -1.0, "Pt2": -1.14, "Bi1": 0.31, "Bi2": 0.31, "Bi3": 0.16}, "mean_basin_volumes_Å3": {"Sr": 20.4, "Pd": 22.9, "Pt": 27.8, "Bi": 26.4}}, "ground_state": {"method": "r²SCAN+rVV10", "program": "our DFT code", "energy_above_hull_meV_per_atom": 29, "magnetic_order": "none"}, "run_times": {"this_property": ["Our DFT code, r²SCAN+rVV10 single point with Bader charges (10 atoms, 384 k-points): 51 s on 4 vCPUs (AMD EPYC)."]}}